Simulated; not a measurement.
{"formula": "BaSr2O3", "space_group": "P-3m1", "property": "point defect", "of": {"defect": "Ni on Sr's site"}, "method": {"name": "r²SCAN supercell at one k-point, searched from several starting structures in PBEsol, relaxed in VASP, given its energies by single points in our DFT code, corrected for its size, and set against HSE06's band edges", "program": "VASP 6.6.1 for the supercells' structures, with our DFT code for their energies, our DFT code for the band edges and the permittivity, and pydefect 0.10.1 for the correction", "known_error": "Twenty-nine levels of Ti to Cu, nearly all in tetrahedral semiconductors, were 0.2 eV from measured ones on average, but both in gaps of over 3.5 eV were 0.8 too high; formation energies were 0.5 eV off for Schottky and Frenkel pairs, nearly all in halides, and a like calculation of neutral oxygen vacancies was 0.8 eV off. All those tests but the oxygen vacancies' had VASP's energies for the supercells, and not our DFT code's. The cells weren't relaxed again in our DFT code, which would usually change the energies only slightly. A capture's relaxation and emission peak are more sensitive to that."}, "notes": ["Charges from +2 to −2 were calculated, in a supercell of 54 atoms whose images lie 11.2 Å apart. There, at one mean-value k-point, away from Γ, VASP relaxed 29 defect structures with PBEsol, and then, with r²SCAN, the best at each charge that the defect held. A relaxation stops, often at its first step in the second functional, once it is predicted to gain under 4 meV more in the first or 8 meV in the second, and that gain is counted. One that runs out of steps may have up to 50 meV left. The size correction (after Kumagai and Oba) uses a static permittivity of 23 to 25 by axis.", "Where Ni has a partly filled d or f shell, its levels are less sure, since r²SCAN misplaces such a shell.", "O₂ is taken as no richer than at 1000 K and 1 bar, and all else is at 0 K.", "The remaining notes are on the crystal's structure and ground state.", "The gap in r²SCAN is typically 20 to 30% too narrow, by our tests."], "caution": "Some of these results are doubtful; see the notes after them.", "structure": {"cell": {"a": 3.731, "c": 9.195}, "sites": [["Ba", "1a", 0, 0, 0], ["Sr", "2d", "1/3", "2/3", 0.3404], ["O", "1b", 0, 0, 0.5], ["O", "2d", "1/3", "2/3", 0.8189]], "relaxed_in": "r²SCAN", "starting_structure": "a calculated one from the Open Quantum Materials Database"}, "values": {"host_band_gap_eV": 4.16, "stable_charges": [1, 0, -1, -2], "transition_levels": [{"charges": "+1/0", "above_valence_band_eV": 1.04, "below_conduction_band_eV": 3.12}, {"charges": "0/-1", "above_valence_band_eV": 3.07, "below_conduction_band_eV": 1.08}, {"charges": "-1/-2", "above_valence_band_eV": 3.83, "below_conduction_band_eV": 0.32}], "formation_energy_with_fermi_level_at_valence_band_top_eV": {"+2": 0.96, "+1": 0.79, "0": 1.83, "-1": 4.9, "-2": 8.73}, "formation_energy_with_fermi_level_in_mid_gap_eV": 1.83, "growth_for_these_energies": {"favours_the_defect": "most", "chemical_potentials_from_elements_at_0_K_eV": {"Ni": -1.19, "Sr": -4.41}, "in_equilibrium_with": ["the phases into which the crystal would decompose, in its place", "solid BaO from the Materials Project", "solid SrO from the Materials Project", "solid BaNiO₂ from the Materials Project"]}, "unpaired_electrons": {"+1": 3, "0": 2, "-1": 1, "-2": 0}, "capture_of_a_carrier": {"charge_before": -1, "captures": "hole", "zero_phonon_line_eV": 3.07, "relaxation_energy_eV": 1.7, "mean_phonon_energy_meV": 22, "huang_rhys_factor": 77.0, "classical_barrier_to_nonradiative_capture_eV": 0.27, "emission_peak_if_radiative_eV": 1.37, "emission_width_at_300_K_eV": 0.72}}, "ground_state": {"method": "r²SCAN", "program": "our DFT code", "energy_above_hull_meV_per_atom": 20, "magnetic_order": "none"}, "notes_on_the_results": {"notes": ["Aligned by the mean electrostatic potential, HSE06's valence-band top lies 0.74 eV below r²SCAN's, and its conduction-band bottom 0.32 eV above r²SCAN's, whose gap is 3.09 eV with the supercell's settings. Unless it is said below, a deep level stays put while those edges move, so its depth changes by that edge's shift.", "The formation energies and levels are from single points in our DFT code with r²SCAN, at the same k-point, on the structures that VASP relaxed: the perfect cell's and the defect's at charges of +2, +1, 0, −1 and −2. The elements' energies are our DFT code's too, as the chemical potentials are. The structures, the spins, the orbitals that decide which states count and the relaxation that follows a capture are VASP's. So are r²SCAN's own gap and band edges above, and the energy by which the perfect crystal traps a carrier, which therefore compares only roughly with the energies here.", "At a charge of 0, with two unpaired electrons and 82% of the atoms' spin on one Ni, it has 3 O at 1.94 Å, where Sr had 6 O at 2.61 Å (of which 3 O are now 3.45 Å away), and lies 0.9 Å off the site. At a charge of −1, with one unpaired electron and 88% of the atoms' spin on one Ni, it has 2 O at 1.86 Å, where Sr had 6 O at 2.61 Å (of which 4 O are now 2.94 to 3.69 Å away), and lies 1.1 Å off the site. At a charge of +1, with three unpaired electrons and 63% of the atoms' spin on one Ni, it has 3 O at 1.83 Å, where Sr had 6 O at 2.61 Å (of which 3 O are now 3.45 Å away), and lies 0.9 Å off the site. At a charge of −2, it has 2 O at 1.93 Å, where Sr had 6 O at 2.61 Å (of which 4 O are now 3.08 to 3.91 Å away), and lies 1.4 Å off the site.", "These energies put the crystal 20 meV per atom above its competing phases of other formulas, which is within the functional's error, so it is taken as level with them, which narrows the chemical potentials' range or fixes them.", "At a charge of −1 the defect can capture a hole from the valence-band top, which frees 3.07 eV. The atoms then move, by 12.3 amu^½ Å in mass-weighted distance, and give 1.70 eV to phonons, so the emission peaks at 1.37 eV. Of that relaxation, 0.44 eV is the correction for the cell's size, mostly for the ions' polarisation beyond it. The motion and its forces are only those within the cell. By the forces that set off that motion, the phonons' mean energy is 22 meV, and so the Huang–Rhys factor is 77. That makes the band 0.46 eV wide at half its height in the cold, and 0.72 eV at 300 K. The two states' parabolas cross 0.27 eV up, which is the classical barrier to capture without light. Any error in HSE06's gap passes into these energies. Stiff modes rule the phonons' mean energy, so the Huang–Rhys factor is a lower bound. This isn't the light of a transition within Ni's own d or f shells, which wasn't calculated. The hole is taken from its band's edge, though by this method it first traps itself in this crystal, by 0.47 eV, which would lower the zero-phonon line by as much. In our tests in GaN, this method's emission peaks were 0.15 to 0.9 eV too low.", "At a charge of +2, where it isn't stable, the last carriers may be the band's own, which only so small a cell holds near the defect. An electron that might trap itself beside it wasn't sought. Only the nearest neighbours are listed, so longer bonds may be left out. HSE06 often makes so wide a gap too narrow, by a few tenths of an eV or, in the widest, by over 2 eV, so levels may lie further from one edge or both than is given, and one just inside the true gap may be missed. The edges' error also passes into the formation energies of charged states, and of those with a shallow or localised carrier."]}, "run_times": {"this_property": ["Our DFT code, r²SCAN single point, 7 runs: from 3 s (6 atoms, 72 k-points) to 3.4 min (54 atoms, 1 k-point, spin-polarised, charged cell) on 4 vCPUs (Intel Xeon), summing to 8.3 min.", "Our DFT code, HSE06 single point with band energies (6 atoms, 50 k-points, bands at 1 k-point): 14 s on 16 vCPUs (AMD EPYC).", "Our DFT code, r²SCAN single point with band energies (6 atoms, 243 k-points, bands at 4 k-points): 5 s on 4 vCPUs (Intel Xeon 6975P-C).", "Our DFT code, r²SCAN DFPT Γ-point phonons, permittivity and Born charges with their ground state (6 atoms, 72 k-points, further k-points of its own for the field's response): 23 s on 4 vCPUs (Intel Xeon Platinum 8488C).", "pydefect, finite-size charge corrections, 28 runs: 2 to 3 s each on 4 vCPUs, summing to 60 s.", "Its runs, timed or not, include those on the perfect crystal, and any on an element, but not those behind its hull of competing phases."]}}